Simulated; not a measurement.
{"material": "amorphous Si₃N₄", "defect": "C in place of N", "method": "These results are calculated by density functional theory, in the hybrid HSE06 unless a key names another functional. The film is modelled by 6 periodic cells, with no surface, which were chosen from 32 for a low energy, a wide gap and few dangling bonds. First learned NEP potentials quenched them from the melt at about 20 K/ps and a chosen density, with springs against gas molecules, and the learned PET-MAD-S 1.6 annealed those. r²SCAN then aged each by keeping whichever of over 100 local disturbances lowered it, and r²SCAN+rVV10 relaxed it to zero stress. Plain r²SCAN then relaxed its atoms once more. Each site is a random N atom of a cell. The film only relaxes about the defect, and isn't melted or annealed with it, so an impurity that was there during growth may be bonded otherwise. Our plane-wave PAW DFT code relaxed each charge at fixed volume and spin, first in r²SCAN (500 eV) from distorted starts and from the neighbouring charges' structures, and then in HSE06 (450 eV) from the best of those, and at some sites also from the bond that two holes make in the cell with nothing added, at Γ. Spin–orbit coupling and zero-point motion are left out. Charged cells have Kumagai and Oba's correction, and vertical levels that of Gake et al., both in our own code, with the film's dielectric constants from perturbation theory in r²SCAN, at Γ in one to three of its cells. A carrier that is trapped away from the defect gets a point charge of its own, even in a neutral cell. Where such a neutral has one pair and no spin, the defect's point charge is shifted by the dipole of the ions' moves. With a distant carrier the correction is rough, and can be off by more than the error stated below.", "known_error": "In our tests, mostly on vacancies, H and main-group guests in oxides and nitrides, a site's thermodynamic level in HSE06 moved by 0.05 eV in VASP at the same structures (root mean square), by 0.2 in a cell four times as large, and by 0.2 with 60% more starts, which moved a mean of six sites by 0.1. Most hardly moved, and a few by 1 eV or more. Those starts moved HSE06's vertical levels by 0.4 eV, and formation energies in both HSE06 and r²SCAN by 0.2, apart from two sites in Si₃N₄. Where we compared them, HSE06's gaps of such cells lay from about 1.5 eV under measured ones (SiO₂ and AlN) to about 1 over (Nb₂O₅), so whether a level near an edge is in a real film's gap isn't settled.", "check_against_measurements": "We found no measured level of an identified defect in an amorphous nitride. In HSE06, eleven vertical levels in amorphous oxides were 0.9 eV from measured absorption, photoemission and detrapping energies (root mean square), which misses our bar of 0.6, though an absorption also has the attraction that these leave out. The error in a change was 1.2 eV, against 2.1 for predicting none. HSE06's thermodynamic levels in two silicate glasses failed against redox potentials in melts: under 80% of pairs were in order, and changes were worse than predicting none. A melt compensates each charge and these cells don't, and the errors follow the defect's charge, by about 1 eV for each unit.", "warnings": ["Some of these results are doubtful; see the notes after them."], "definitions": "A level is the Fermi level at which two relaxed charges are equal in energy, whatever barrier lies between them. A vertical level keeps the atoms of its first charge, and has no attraction between electron and hole. Each method's edges are its own highest filled and lowest empty levels of the same cell with nothing added. They can be tail states, and they and the film's own traps can lie on the miscoordinated atoms that a fast quench leaves. U is the level at which a charge gains an electron less that at which it loses one. It is given only at sites where every carrier is on or beside the defect, so its mean needn't be the difference of the mean levels. A carrier counts as spread if under about half of it lies in a sphere of 15 atoms' volume. So small a cell can't hold a shallow, hydrogen-like state. A state with no unpaired electron is spin-restricted. Each method has its own state of each charge, which is the lowest that it found before any correction, except that one with a spread carrier has to be 0.7 eV lower to count, and one with a carrier trapped elsewhere 0.5 eV. Charges that weren't tried can be lower, as the film itself can trap further carriers. A bond is any contact within 0.45 Å of the covalent radii's sum that no third atom bridges at over 80°. But two cations, or two anions, that have two N or O neighbours in common count as bonded only if they share a filled orbital near the gap. Formation energies have the Fermi level at the method's own valence edge, and exchange atoms with graphite and N₂ molecules. They leave out what the glass itself gained, where undoing the defect shows a gain. An atom's spin or share is that in its Voronoi cell. Where a state lists contacts between the film's cations, two that have an N or O neighbour in common appear only if they share a filled orbital near the gap. A real bond can be missing from that list.", "charges_tried": ["+2", "+1", "0", "−1"], "site": "3 of 6", "place_angstrom": [8.1, 3.93, 2.38], "bonds_of_the_N_that_was_there_in_r2scan": "Si at 1.68, Si at 1.70, Si at 1.71 Å", "the_host_cells_atoms_by_number_of_bonds_in_r2scan": {"N": {"2": 2, "3": 58, "4": 4}, "Si": {"4": 46, "5": 2}}, "structure_before_relaxing_made_from_the_r2scan_host": {"lattice_angstrom": [[10.363, -0.041, -0.136], [-0.044, 10.863, -0.003], [-0.137, -0.004, 10.615]], "positions_angstrom": {"N1": [3.04, 2.51, 8.43], "N2": [-0.09, 9.05, 1.24], "N3": [1.96, 9.87, 6.26], "N4": [-0.07, 11.38, 4.75], "N5": [0.28, 3.41, 8.57], "N6": [6.81, 1.57, 6.49], "N7": [0.49, 6.35, 8.91], "N8": [5.92, 7.85, 3.99], "N9": [4.31, 0.57, 6.84], "N10": [3.05, 3.86, 4.14], "N11": [4.93, 1.54, 4.39], "N12": [10.06, 4.34, 0.41], "N13": [9.51, 6.53, 1.94], "N14": [2.11, 1.58, 4.83], "N15": [7.26, 5.48, 0.38], "N16": [8.99, 7.84, 4.51], "N17": [4.69, 0.67, 9.92], "N18": [4.78, 9.0, 10.05], "N19": [0.64, 0.8, 7.42], "N20": [9.69, 5.72, 6.24], "N21": [2.15, 7.24, 5.91], "N22": [6.83, 2.34, 9.8], "N23": [4.6, 6.34, 0.4], "N24": [0.63, 3.12, 2.92], "N25": [9.13, 1.8, 0.97], "N26": [2.05, 4.66, 6.71], "N27": [8.69, 7.51, 9.84], "N28": [7.23, 5.23, 6.66], "N29": [4.66, 8.51, 6.81], "N30": [4.69, 3.41, 6.43], "N31": [3.4, 6.92, 8.5], "N32": [0.88, 5.75, 4.14], "N33": [4.54, 5.79, 5.53], "N34": [4.69, 3.61, 0.44], "N35": [1.81, 2.39, 0.62], "N36": [10.05, 8.76, 7.19], "N37": [7.55, 8.2, 1.79], "N38": [2.55, 10.18, 0.77], "N39": [6.65, 3.65, 4.76], "N40": [8.69, -0.62, 2.88], "N41": [6.31, 1.79, 1.8], "N42": [3.6, 1.41, 2.37], "N43": [8.1, 1.71, 3.92], "N44": [7.56, 7.81, 6.54], "N45": [8.73, 0.95, 8.56], "N46": [0.87, 8.62, 3.64], "N47": [9.04, 2.95, 6.47], "N48": [3.75, 7.38, 2.89], "N49": [0.96, 0.48, 2.42], "N50": [7.62, 5.99, 4.08], "N51": [3.59, 9.48, 4.52], "N52": [2.67, 10.45, 8.66], "N53": [5.63, 10.14, 2.57], "N54": [8.56, 5.0, 8.76], "N55": [6.17, 7.05, 8.76], "N56": [2.23, 7.42, 0.35], "N57": [7.39, 10.55, 0.2], "N58": [5.56, 5.2, 2.7], "N59": [2.22, 4.71, 9.71], "N60": [8.18, 10.38, 5.86], "N61": [0.71, 9.08, 9.41], "N62": [2.53, 4.99, 1.76], "N63": [6.62, 9.94, 8.14], "Si64": [9.86, 1.98, 7.73], "Si65": [3.51, 10.14, 10.1], "Si66": [7.54, 6.21, 9.46], "Si67": [3.42, 2.16, 3.93], "Si68": [7.61, 0.29, 7.33], "Si69": [-0.07, 7.1, 3.56], "Si70": [3.61, 1.02, 8.36], "Si71": [1.25, 0.56, 5.87], "Si72": [4.93, 6.43, 3.76], "Si73": [6.28, 8.32, 7.52], "Si74": [5.98, 10.22, 9.72], "Si75": [1.0, 5.84, 5.91], "Si76": [5.22, 0.94, 2.8], "Si77": [3.81, 9.92, 6.21], "Si78": [7.52, 7.58, 3.44], "Si79": [2.05, 8.69, 4.9], "Si80": [8.7, 0.21, 4.36], "Si81": [7.75, 2.52, 5.39], "Si82": [1.98, 3.71, 8.28], "Si83": [2.07, 6.41, 9.5], "Si84": [8.74, 4.54, 7.14], "Si85": [10.15, 4.77, 9.37], "Si86": [2.92, 3.82, 0.46], "Si87": [9.01, 7.86, 0.9], "Si88": [2.27, 0.89, 1.43], "Si89": [0.0, 9.91, 2.71], "Si90": [6.99, 4.6, 3.44], "Si91": [5.61, 5.08, 0.93], "Si92": [0.8, 1.6, 3.7], "Si93": [5.21, 1.77, 6.05], "Si94": [1.71, 4.5, 3.22], "Si95": [7.26, 9.9, 1.81], "Si96": [1.07, 9.98, 7.97], "Si97": [3.63, 7.11, 6.8], "Si98": [0.2, 2.86, 1.2], "Si99": [5.88, 4.57, 6.0], "Si100": [3.42, 4.32, 5.73], "Si101": [7.94, 2.22, 2.23], "Si102": [5.66, 2.2, 0.15], "Si103": [3.22, 6.58, 1.46], "Si104": [8.75, 5.05, 1.27], "Si105": [8.83, 8.81, 6.04], "Si106": [4.71, 7.31, 9.63], "Si107": [1.38, 8.93, 0.37], "Si108": [10.0, 7.84, 8.69], "Si109": [8.15, 6.4, 5.68], "Si110": [8.03, 1.26, 10.16], "Si111": [4.7, 8.87, 3.36], "C112": [8.1, 3.93, 2.38]}}, "gap_in_hse06_ev": 4.19, "gap_in_r2scan_ev": 3.3, "levels": [{"charges": "+2/+1", "above_valence_edge_in_hse06_ev": 0.11, "below_conduction_edge_in_hse06_ev": 4.08, "above_valence_edge_in_r2scan_ev": -0.73, "notes_on_hse06": ["Here a carrier lies mainly on the film's atoms beyond the defect's first neighbours at charge +2 and +1, in a trap that the film has anyway or that the defect made."]}, {"charges": "+1/0", "above_valence_edge_in_hse06_ev": 0.54, "below_conduction_edge_in_hse06_ev": 3.65, "above_valence_edge_in_r2scan_ev": -0.01, "notes_on_hse06": ["Here a carrier lies mainly on the film's atoms beyond the defect's first neighbours at charge +1, in a trap that the film has anyway or that the defect made."]}, {"charges": "0/−1", "above_valence_edge_in_hse06_ev": 1.44, "below_conduction_edge_in_hse06_ev": 2.75, "above_valence_edge_in_r2scan_ev": 0.91}], "vertical_levels": [{"from_charge": "0", "to_charge": "−1", "above_valence_edge_in_hse06_ev": 2.26, "below_conduction_edge_in_hse06_ev": 1.93}, {"from_charge": "−1", "to_charge": "0", "above_valence_edge_in_hse06_ev": 0.65, "below_conduction_edge_in_hse06_ev": 3.53}], "states_in_hse06": [{"charge": "+2", "unpaired_electrons": 1, "carriers": "some trapped elsewhere in the film", "lowest_of_the_charges_tried_at_fermi_levels": "below 0.11 eV", "formation_energy_in_r2scan_ev": 4.74, "correction_included_in_hse06_ev": 0.77, "bonds_of_the_added_C": "Si at 1.76, Si at 1.78, Si at 1.79 Å", "new_bonds_between_anions": ["N28–N54 at 1.47 Å"], "atoms_with_most_spin": [{"atom": "C112", "spin": 0.74}], "trapped_pairs": [{"what": "two holes, in a new bond", "mainly_on": [{"atom": "N28", "from_the_added_atom_angstrom": 4.7, "bonds": "N at 1.47, Si at 1.73, Si at 1.86, Si at 2.00 Å"}, {"atom": "N54", "from_the_added_atom_angstrom": 4.9, "bonds": "N at 1.47, Si at 1.75, Si at 1.76 Å"}]}], "other_minima": [{"uncorrected_energy_over_this_in_hse06_ev": 0.24, "unpaired_electrons": 1}, {"uncorrected_energy_over_this_in_hse06_ev": 0.24, "unpaired_electrons": 3}, {"uncorrected_energy_over_this_in_hse06_ev": 0.52, "unpaired_electrons": 1}], "unpaired_electrons_tried_in_either_method": [1, 3], "starts": {"HSE06": 5, "r²SCAN": 15}, "largest_force_ev_per_angstrom": 0.022, "relaxed_positions_of_atoms_that_moved_over_0.15_angstrom": {"N5": [0.16, 3.59, 8.39], "N28": [7.4, 5.13, 6.88], "N39": [6.71, 3.72, 4.9], "N47": [9.13, 2.83, 6.4], "N50": [7.57, 6.0, 4.22], "N54": [8.02, 5.12, 8.21], "Si82": [2.0, 3.74, 8.13], "Si84": [9.22, 4.36, 7.18], "Si85": [10.67, 4.74, 9.55], "Si99": [5.94, 4.55, 6.17]}}, {"charge": "+1", "unpaired_electrons": 2, "carriers": "some trapped elsewhere in the film", "lowest_of_the_charges_tried_at_fermi_levels": "above 0.11 eV and below 0.54 eV", "formation_energy_in_r2scan_ev": 4.01, "correction_included_in_hse06_ev": 0.23, "bonds_of_the_added_C": "Si at 1.76, Si at 1.77, Si at 1.78 Å", "atoms_with_most_spin": [{"atom": "N22", "spin": 0.8, "from_the_added_atom_angstrom": 3.5, "bonds": "Si at 1.71, Si at 1.73 Å"}, {"atom": "C112", "spin": 0.73}], "other_minima": [{"uncorrected_energy_over_this_in_hse06_ev": 0.99, "unpaired_electrons": 0, "carriers": "on or beside the defect"}, {"uncorrected_energy_over_this_in_hse06_ev": 2.33, "unpaired_electrons": 2}], "unpaired_electrons_tried_in_either_method": [0, 2], "starts": {"HSE06": 4, "r²SCAN": 13}, "largest_force_ev_per_angstrom": 0.011, "relaxed_positions_of_atoms_that_moved_over_0.15_angstrom": {"N22": [6.93, 2.38, 9.97], "Si110": [8.12, 1.14, 10.2]}}, {"charge": "0", "unpaired_electrons": 1, "carriers": "on or beside the defect", "lowest_of_the_charges_tried_at_fermi_levels": "above 0.54 eV and below 1.44 eV", "formation_energy_in_r2scan_ev": 4.0, "bonds_of_the_added_C": "Si at 1.76, Si at 1.77, Si at 1.78 Å", "atoms_with_most_spin": [{"atom": "C112", "spin": 0.73}], "unpaired_electrons_tried_in_either_method": [1], "starts": {"HSE06": 1, "r²SCAN": 11}, "largest_force_ev_per_angstrom": 0.033}, {"charge": "−1", "unpaired_electrons": 0, "lowest_of_the_charges_tried_at_fermi_levels": "above 1.44 eV", "formation_energy_in_r2scan_ev": 4.91, "correction_included_in_hse06_ev": 0.21, "bonds_of_the_added_C": "Si at 1.70, Si at 1.72, Si at 1.72 Å", "unpaired_electrons_tried_in_either_method": [0], "starts": {"HSE06": 1, "r²SCAN": 6}, "largest_force_ev_per_angstrom": 0.03}], "notes_on_the_results": {"warnings": ["In Si₃N₄, in both HSE06 and r²SCAN, a longer search lowered a few sites of defects in place of N by 2 eV or more, as the network rebonded about them, so these formation energies are the least settled."]}}